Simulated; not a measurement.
{"formula": "BaMgCr2O8", "space_group": "P-3m1", "property": "lattice thermal conductivity", "of": {"temperature_K": 300}, "method": {"name": "harmonic phonons by finite displacements in r²SCAN", "program": "Our DFT code for the forces and phonopy 4.13 for the interpolation, with our own scripts for the force constants and sums", "known_error": "In our tests of r²SCAN, 11 of 136 crystals with a measured structure had an imaginary mode, and in 7 crystals whose lowest mode was at 20i to 73i cm⁻¹, VASP's lay within 9 cm⁻¹ of it."}, "notes": ["The remaining notes are on the crystal's structure and ground state.", "In a chromate or an alkali metal's vanadate, the gap in r²SCAN can be too wide, as four were by 15 to 23% in our tests."], "caution": "Some of these results are doubtful; see the notes after them.", "structure": {"cell": {"a": 5.441, "c": 7.231}, "sites": [["Ba", "1a", 0, 0, 0], ["Mg", "1b", 0, 0, 0.5], ["Cr", "2d", "1/3", "2/3", 0.2488], ["O", "2d", "1/3", "2/3", 0.0237], ["O", "6i", 0.1681, 0.8319, 0.3195]], "relaxed_in": "r²SCAN", "starting_structure": "a calculated one from the Alexandria database"}, "values": {"conductivity_W_per_m_K": null}, "ground_state": {"method": "r²SCAN", "program": "our DFT code", "energy_above_hull_meV_per_atom": 5, "magnetic_order": "none"}, "notes_on_the_results": {"notes": ["No conductivity was calculated, since the Boltzmann equation needs every phonon to be real.", "There are imaginary modes at 2 of the 4 wavevectors that were calculated. The lowest calculated mode is 26i cm⁻¹ at L. It has 60% of its kinetic energy on Ba and 35% on O, and moves the atoms mostly perpendicular to c. So the crystal would distort at 0 K, unless zero-point motion prevents it. Heat can make such a structure stable, which harmonic phonons can't show."]}, "run_times": {"this_property": ["Our DFT code, r²SCAN single point (12 atoms, 144 k-points): 9 s on 4 vCPUs (AMD EPYC).", "Our DFT code, r²SCAN single point, 41 runs: from 8 s (12 atoms, 144 k-points) to 25 s (24 atoms, 72 k-points) on 16 vCPUs (AMD EPYC), summing to 10 min.", "Our DFT code, r²SCAN DFPT permittivity and Born charges with their ground state (12 atoms, 100 k-points, further k-points of its own for the field's response): 12 s on 16 vCPUs (AMD EPYC).", "phonopy, phonon spectrum and thermal properties from given force constants (12 atoms): 3 s on 4 vCPUs (AMD EPYC).", "phonopy, phonon density of states from given force constants (12 atoms): 2 s on 4 vCPUs (AMD EPYC).", "Together these used 2.8 vCPU-hours."]}}